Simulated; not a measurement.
{"material": "amorphous Sm₀.₆Y₀.₄O₁.₅ on GaN", "family": "amorphous insulators on GaN and silicon carbide", "design": {"channel": "GaN", "host": "Sm", "guest": "Y", "share": 0.4, "nitrogen": 0}, "what": "one periodic stack of amorphous Sm₀.₆Y₀.₄O₁.₅ and GaN(0001), with two interfaces", "formula": "Ga120Sm24Y16H18N120O69", "method": "Quenched from the melt with the learned potential PET-MAD, and partly relaxed in r²SCAN (our DFT code) with the channel's inner planes held. The barriers use this stack's line-up, HSE06 edges for the channel, and dielectric-dependent PBE0 edges for the vibrating glass. The channel is two mirrored halves, whose backs are capped with hydrogen and face each other across a gap.", "check_against_measurements": {"summary": "Barriers for holes were compared with 18 photoemission values from three groups, mostly of simple oxides on GaN. A change of insulator within one group's values was 0.63 eV off, against 1.03 eV for predicting no change, but among the metal oxides alone it was hardly better than predicting no change. Barriers for electrons failed the same check (1.6 eV off, no better than no change), and oxynitrides, the interface's own dipole and the other properties are unchecked.", "properties": {"barrier for holes": {"bar": "missed, with an error in a change of 0.63 eV, where 0.5 was allowed and predicting no change gives 1.03", "least_change_taken_as_resolved": "0.65 eV"}}, "failed": {"barrier for electrons": "an error in a change of 1.63 eV, against a bar of 0.50 and 1.60 for predicting no change"}}, "caveats": ["The learned potential treated Sm as Y. DFT has Sm with its 4f shell in the core, so the edges leave out any 4f levels.", "The hybrid's gaps of these glasses can miss those of real films by about 2 eV either way. Silica's is 9.9 eV against a measured 8.9 (Afanas'ev and Stesmans, 2000), and MgO's barriers on GaN are 2.3 eV for holes and 0.1 for electrons, against a measured 1.2 and 2.8 (Supardan and colleagues, 2019)."], "caution": "Some of these results are doubtful; see the notes after them.", "quench_ps": 13.8, "barriers_ev": {"electrons": 1.543, "holes": 0.462}, "r2scan_gap_at_one_k_point_ev": 2.283, "largest_force_left_ev_angstrom": 0.578, "structure_from_learned_potential": {"lattice_angstrom": [[9.567, 5.524, 0.0], [-9.567, 5.524, 0.0], [0.0, 0.0, 45.985]], "sites_fractional": [["Ga", 0.9938, 0.4969, 0.6125], ["Ga", 0.1633, 0.8307, 0.6015], ["Ga", 0.0039, 0.0031, 0.6097], ["Ga", 0.1643, 0.3405, 0.6115], ["Ga", 0.336, 0.6719, 0.6117], ["Ga", 0.3282, 0.1664, 0.6123], ["Ga", 0.4957, 0.4943, 0.6106], ["Ga", 0.6612, 0.8308, 0.6095], ["Ga", 0.4968, 0.0041, 0.608], ["Ga", 0.6719, 0.3351, 0.6123], ["Ga", 0.825, 0.6692, 0.6121], ["Ga", 0.8306, 0.1597, 0.609], ["N", 0.1635, 0.6624, 0.5969], ["N", 0.3269, 0.0016, 0.5951], ["N", 0.1675, 0.1737, 0.5968], ["N", 0.3333, 0.5045, 0.5967], ["N", 0.4978, 0.8365, 0.5957], ["N", 0.4998, 0.3279, 0.5974], ["N", 0.6599, 0.6636, 0.5961], ["N", 0.8326, 0.9932, 0.5955], ["N", 0.6674, 0.1683, 0.5958], ["N", 0.8329, 0.5053, 0.5976], ["N", 0.9956, 0.8308, 0.596], ["N", 0.9955, 0.3336, 0.5966], ["Ga", 0.1663, 0.6634, 0.5533], ["Ga", 0.3344, 0.0026, 0.5525], ["Ga", 0.1675, 0.1684, 0.5542], ["Ga", 0.3337, 0.5004, 0.5543], ["Ga", 0.4998, 0.8333, 0.5535], ["Ga", 0.5005, 0.3325, 0.5546], ["Ga", 0.6656, 0.6658, 0.5539], ["Ga", 0.833, 0.999, 0.5534], ["Ga", 0.6675, 0.168, 0.5536], ["Ga", 0.8331, 0.5006, 0.5547], ["Ga", 0.9968, 0.8326, 0.5529], ["Ga", 0.9998, 0.3334, 0.5541], ["N", 0.0, 0.5, 0.5397], ["N", 0.1667, 0.8333, 0.5397], ["N", 0.0, 0.0, 0.5397], ["N", 0.1667, 0.3333, 0.5397], ["N", 0.3333, 0.6667, 0.5397], ["N", 0.3333, 0.1667, 0.5397], ["N", 0.5, 0.5, 0.5397], ["N", 0.6667, 0.8333, 0.5397], ["N", 0.5, 0.0, 0.5397], ["N", 0.6667, 0.3333, 0.5397], ["N", 0.8333, 0.6667, 0.5397], ["N", 0.8333, 0.1667, 0.5397], ["Ga", 0.0, 0.5, 0.4972], ["Ga", 0.1667, 0.8333, 0.4972], ["Ga", 0.0, 0.0, 0.4972], ["Ga", 0.1667, 0.3333, 0.4972], ["Ga", 0.3333, 0.6667, 0.4972], ["Ga", 0.3333, 0.1667, 0.4972], ["Ga", 0.5, 0.5, 0.4972], ["Ga", 0.6667, 0.8333, 0.4972], ["Ga", 0.5, 0.0, 0.4972], ["Ga", 0.6667, 0.3333, 0.4972], ["Ga", 0.8333, 0.6667, 0.4972], ["Ga", 0.8333, 0.1667, 0.4972], ["N", 0.1667, 0.6667, 0.4833], ["N", 0.3333, 1.0, 0.4833], ["N", 0.1667, 0.1667, 0.4833], ["N", 0.3333, 0.5, 0.4833], ["N", 0.5, 0.8333, 0.4833], ["N", 0.5, 0.3333, 0.4833], ["N", 0.6667, 0.6667, 0.4833], ["N", 0.8333, 1.0, 0.4833], ["N", 0.6667, 0.1667, 0.4833], ["N", 0.8333, 0.5, 0.4833], ["N", 0.0, 0.8333, 0.4833], ["N", 1.0, 0.3333, 0.4833], ["Ga", 0.1667, 0.6667, 0.4407], ["Ga", 0.3333, 1.0, 0.4407], ["Ga", 0.1667, 0.1667, 0.4407], ["Ga", 0.3333, 0.5, 0.4407], ["Ga", 0.5, 0.8333, 0.4407], ["Ga", 0.5, 0.3333, 0.4407], ["Ga", 0.6667, 0.6667, 0.4407], ["Ga", 0.8333, 1.0, 0.4407], ["Ga", 0.6667, 0.1667, 0.4407], ["Ga", 0.8333, 0.5, 0.4407], ["Ga", 0.0, 0.8333, 0.4407], ["Ga", 1.0, 0.3333, 0.4407], ["N", 0.0, 0.5, 0.4268], ["N", 0.1667, 0.8333, 0.4268], ["N", 0.0, 0.0, 0.4268], ["N", 0.1667, 0.3333, 0.4268], ["N", 0.3333, 0.6667, 0.4268], ["N", 0.3333, 0.1667, 0.4268], ["N", 0.5, 0.5, 0.4268], ["N", 0.6667, 0.8333, 0.4268], ["N", 0.5, 0.0, 0.4268], ["N", 0.6667, 0.3333, 0.4268], ["N", 0.8333, 0.6667, 0.4268], ["N", 0.8333, 0.1667, 0.4268], ["Ga", 0.0, 0.5, 0.3842], ["Ga", 0.1667, 0.8333, 0.3842], ["Ga", 0.0, 0.0, 0.3842], ["Ga", 0.1667, 0.3333, 0.3842], ["Ga", 0.3333, 0.6667, 0.3842], ["Ga", 0.3333, 0.1667, 0.3842], ["Ga", 0.5, 0.5, 0.3842], ["Ga", 0.6667, 0.8333, 0.3842], ["Ga", 0.5, 0.0, 0.3842], ["Ga", 0.6667, 0.3333, 0.3842], ["Ga", 0.8333, 0.6667, 0.3842], ["Ga", 0.8333, 0.1667, 0.3842], ["N", 0.1667, 0.6667, 0.3703], ["N", 0.3333, 1.0, 0.3703], ["N", 0.1667, 0.1667, 0.3703], ["N", 0.3333, 0.5, 0.3703], ["N", 0.5, 0.8333, 0.3703], ["N", 0.5, 0.3333, 0.3703], ["N", 0.6667, 0.6667, 0.3703], ["N", 0.8333, 1.0, 0.3703], ["N", 0.6667, 0.1667, 0.3703], ["N", 0.8333, 0.5, 0.3703], ["N", 0.0, 0.8333, 0.3703], ["N", 1.0, 0.3333, 0.3703], ["H", 0.3333, 1.0, 0.3481], ["H", 0.1667, 0.1667, 0.3481], ["H", 0.3333, 0.5, 0.3481], ["H", 0.5, 0.8333, 0.3481], ["H", 0.6667, 0.6667, 0.3481], ["H", 0.6667, 0.1667, 0.3481], ["H", 0.8333, 0.5, 0.3481], ["H", 0.0, 0.8333, 0.3481], ["H", 1.0, 0.3333, 0.3481], ["Ga", 0.0032, 0.4977, 0.0083], ["Ga", 0.1642, 0.8269, 0.9996], ["Ga", 0.0019, 0.9997, 0.0075], ["Ga", 0.1774, 0.3385, 0.9974], ["Ga", 0.3392, 0.6722, 0.9988], ["Ga", 0.3374, 0.157, 0.9964], ["Ga", 0.5049, 0.4948, 0.9997], ["Ga", 0.6661, 0.8265, 0.0007], ["Ga", 0.5062, 0.0009, 0.001], ["Ga", 0.6736, 0.3315, 0.9979], ["Ga", 0.8364, 0.6647, 0.9988], ["Ga", 0.835, 0.1657, 0.9997], ["N", 0.1706, 0.6644, 0.015], ["N", 0.3326, 0.9927, 0.0137], ["N", 0.1724, 0.1678, 0.012], ["N", 0.3394, 0.5034, 0.0129], ["N", 0.5037, 0.8326, 0.0149], ["N", 0.5015, 0.3258, 0.013], ["N", 0.6701, 0.6619, 0.0141], ["N", 0.8337, 0.9978, 0.0146], ["N", 0.6726, 0.168, 0.0146], ["N", 0.8369, 0.4999, 0.0145], ["N", 0.0015, 0.8323, 0.0146], ["N", 0.0063, 0.3308, 0.0135], ["Ga", 0.1695, 0.6684, 0.0575], ["Ga", 0.3336, 0.9999, 0.0559], ["Ga", 0.1704, 0.1692, 0.0563], ["Ga", 0.3348, 0.5013, 0.0556], ["Ga", 0.5002, 0.8332, 0.0567], ["Ga", 0.5002, 0.332, 0.0554], ["Ga", 0.6667, 0.6657, 0.0563], ["Ga", 0.8314, 0.9993, 0.0573], ["Ga", 0.6671, 0.1673, 0.0564], ["Ga", 0.8313, 0.4996, 0.0571], ["Ga", 0.0, 0.8313, 0.0572], ["Ga", 0.0009, 0.3309, 0.057], ["N", 0.0, 0.5, 0.0704], ["N", 0.1667, 0.8333, 0.0704], ["N", 0.0, 0.0, 0.0704], ["N", 0.1667, 0.3333, 0.0704], ["N", 0.3333, 0.6667, 0.0704], ["N", 0.3333, 0.1667, 0.0704], ["N", 0.5, 0.5, 0.0704], ["N", 0.6667, 0.8333, 0.0704], ["N", 0.5, 0.0, 0.0704], ["N", 0.6667, 0.3333, 0.0704], ["N", 0.8333, 0.6667, 0.0704], ["N", 0.8333, 0.1667, 0.0704], ["Ga", 0.0, 0.5, 0.113], ["Ga", 0.1667, 0.8333, 0.113], ["Ga", 0.0, 0.0, 0.113], ["Ga", 0.1667, 0.3333, 0.113], ["Ga", 0.3333, 0.6667, 0.113], ["Ga", 0.3333, 0.1667, 0.113], ["Ga", 0.5, 0.5, 0.113], ["Ga", 0.6667, 0.8333, 0.113], ["Ga", 0.5, 0.0, 0.113], ["Ga", 0.6667, 0.3333, 0.113], ["Ga", 0.8333, 0.6667, 0.113], ["Ga", 0.8333, 0.1667, 0.113], ["N", 0.1667, 0.6667, 0.1269], ["N", 0.3333, 1.0, 0.1269], ["N", 0.1667, 0.1667, 0.1269], ["N", 0.3333, 0.5, 0.1269], ["N", 0.5, 0.8333, 0.1269], ["N", 0.5, 0.3333, 0.1269], ["N", 0.6667, 0.6667, 0.1269], ["N", 0.8333, 1.0, 0.1269], ["N", 0.6667, 0.1667, 0.1269], ["N", 0.8333, 0.5, 0.1269], ["N", 0.0, 0.8333, 0.1269], ["N", 1.0, 0.3333, 0.1269], ["Ga", 0.1667, 0.6667, 0.1694], ["Ga", 0.3333, 1.0, 0.1694], ["Ga", 0.1667, 0.1667, 0.1694], ["Ga", 0.3333, 0.5, 0.1694], ["Ga", 0.5, 0.8333, 0.1694], ["Ga", 0.5, 0.3333, 0.1694], ["Ga", 0.6667, 0.6667, 0.1694], ["Ga", 0.8333, 1.0, 0.1694], ["Ga", 0.6667, 0.1667, 0.1694], ["Ga", 0.8333, 0.5, 0.1694], ["Ga", 0.0, 0.8333, 0.1694], ["Ga", 1.0, 0.3333, 0.1694], ["N", 0.0, 0.5, 0.1834], ["N", 0.1667, 0.8333, 0.1834], ["N", 0.0, 0.0, 0.1834], ["N", 0.1667, 0.3333, 0.1834], ["N", 0.3333, 0.6667, 0.1834], ["N", 0.3333, 0.1667, 0.1834], ["N", 0.5, 0.5, 0.1834], ["N", 0.6667, 0.8333, 0.1834], ["N", 0.5, 0.0, 0.1834], ["N", 0.6667, 0.3333, 0.1834], ["N", 0.8333, 0.6667, 0.1834], ["N", 0.8333, 0.1667, 0.1834], ["Ga", 0.0, 0.5, 0.2259], ["Ga", 0.1667, 0.8333, 0.2259], ["Ga", 0.0, 0.0, 0.2259], ["Ga", 0.1667, 0.3333, 0.2259], ["Ga", 0.3333, 0.6667, 0.2259], ["Ga", 0.3333, 0.1667, 0.2259], ["Ga", 0.5, 0.5, 0.2259], ["Ga", 0.6667, 0.8333, 0.2259], ["Ga", 0.5, 0.0, 0.2259], ["Ga", 0.6667, 0.3333, 0.2259], ["Ga", 0.8333, 0.6667, 0.2259], ["Ga", 0.8333, 0.1667, 0.2259], ["N", 0.1667, 0.6667, 0.2398], ["N", 0.3333, 1.0, 0.2398], ["N", 0.1667, 0.1667, 0.2398], ["N", 0.3333, 0.5, 0.2398], ["N", 0.5, 0.8333, 0.2398], ["N", 0.5, 0.3333, 0.2398], ["N", 0.6667, 0.6667, 0.2398], ["N", 0.8333, 1.0, 0.2398], ["N", 0.6667, 0.1667, 0.2398], ["N", 0.8333, 0.5, 0.2398], ["N", 0.0, 0.8333, 0.2398], ["N", 1.0, 0.3333, 0.2398], ["H", 0.3333, 1.0, 0.262], ["H", 0.1667, 0.1667, 0.262], ["H", 0.3333, 0.5, 0.262], ["H", 0.5, 0.8333, 0.262], ["H", 0.6667, 0.6667, 0.262], ["H", 0.6667, 0.1667, 0.262], ["H", 0.8333, 0.5, 0.262], ["H", 0.0, 0.8333, 0.262], ["H", 1.0, 0.3333, 0.262], ["Sm", 0.148, 0.9665, 0.6842], ["O", 0.8703, 0.989, 0.9139], ["O", 0.5247, 0.0033, 0.9618], ["O", 0.4871, 0.3448, 0.7742], ["O", 0.2945, 0.5253, 0.8908], ["O", 0.3688, 0.7546, 0.836], ["O", 0.8383, 0.4232, 0.7118], ["Y", 0.1361, 0.9851, 0.8035], ["Y", 0.5974, 0.6339, 0.6807], ["Sm", 0.3037, 0.3336, 0.6786], ["Sm", 0.6706, 0.5423, 0.868], ["O", 0.0869, 0.9226, 0.8507], ["Y", 0.8482, 0.2674, 0.6809], ["O", 0.4885, 0.3582, 0.8913], ["O", 0.6412, 0.8211, 0.6502], ["O", 0.6249, 0.731, 0.7728], ["O", 0.8074, 0.6883, 0.6517], ["Y", 0.8201, 0.7775, 0.7451], ["O", 0.1657, 0.1333, 0.7678], ["Sm", 0.9871, 0.6154, 0.9283], ["Y", 0.9142, 0.6313, 0.8078], ["O", 0.6973, 0.3468, 0.9591], ["O", 0.1013, 0.7192, 0.7002], ["O", 0.446, 0.8671, 0.755], ["Sm", 0.6723, 0.029, 0.7399], ["O", 0.7019, 0.3371, 0.6524], ["O", 0.9897, 0.4173, 0.9163], ["Sm", 0.2027, 0.8155, 0.7456], ["O", 0.9925, 0.4986, 0.6532], ["O", 0.8511, 0.156, 0.9607], ["O", 0.3439, 0.6967, 0.9588], ["O", 0.4451, 0.0433, 0.8418], ["O", 0.4858, 0.4684, 0.6501], ["O", 0.153, 0.3988, 0.8319], ["O", 0.053, 0.6003, 0.8469], ["O", 0.1928, 0.1606, 0.7079], ["O", 0.6612, 0.0349, 0.8087], ["Y", 0.7815, 0.7622, 0.9282], ["Y", 0.9871, 0.4316, 0.7457], ["Sm", 0.7612, 0.8971, 0.8071], ["O", 0.0372, 0.2923, 0.77], ["O", 0.8571, 0.6715, 0.96], ["Y", 0.5142, 0.194, 0.6753], ["O", 0.9711, 0.0685, 0.8189], ["Sm", 0.4876, 0.7171, 0.8698], ["O", 0.9655, 0.4732, 0.7934], ["O", 0.4901, 0.32, 0.7095], ["O", 0.3138, 0.9933, 0.7147], ["O", 0.7783, 0.714, 0.8255], ["Sm", 0.5772, 0.5505, 0.7995], ["Sm", 0.8446, 0.9583, 0.6732], ["O", 0.0575, 0.3619, 0.708], ["Y", 0.5164, 0.3145, 0.937], ["Sm", 0.332, 0.8797, 0.9364], ["O", 0.357, 0.5284, 0.7854], ["Sm", 0.428, 0.6609, 0.7454], ["O", 0.5208, 0.9271, 0.8999], ["O", 0.4719, 0.0149, 0.6468], ["O", 0.1708, 0.3745, 0.6508], ["O", 0.6692, 0.8201, 0.9613], ["Sm", 0.3447, 0.1692, 0.7426], ["O", 0.3001, 0.2245, 0.8279], ["O", 0.3565, 0.0525, 0.7822], ["Sm", 0.4295, 0.9175, 0.8012], ["O", 0.7644, 0.575, 0.7715], ["Y", 0.0194, 0.2428, 0.9288], ["O", 0.1789, 0.761, 0.9033], ["Y", 0.8693, 0.2417, 0.8029], ["O", 0.671, 0.4274, 0.8289], ["O", 0.198, 0.6183, 0.753], ["O", 0.3393, 0.7043, 0.6514], ["Y", 0.6401, 0.0584, 0.8588], ["O", 0.0247, 0.9929, 0.6488], ["Sm", 0.4887, 0.2295, 0.8152], ["O", 0.846, 0.0976, 0.7065], ["O", 0.6142, 0.0988, 0.699], ["O", 0.8387, 0.2462, 0.8524], ["O", 0.1947, 0.3569, 0.9576], ["O", 0.5018, 0.479, 0.9598], ["Y", 0.8892, 0.594, 0.6817], ["O", 0.8454, 0.642, 0.8995], ["Sm", 0.1808, 0.5472, 0.6797], ["Y", 0.2069, 0.8167, 0.8578], ["O", 0.186, 0.7931, 0.8041], ["O", 0.1421, 0.7861, 0.9613], ["O", 0.9538, 0.9061, 0.708], ["O", 0.3752, 0.5422, 0.702], ["O", 0.7297, 0.6041, 0.712], ["Sm", 0.0197, 0.1422, 0.7349], ["O", 0.0924, 0.226, 0.8846], ["O", 0.6096, 0.8139, 0.7099], ["O", 0.4928, 0.5471, 0.8456], ["O", 0.7501, 0.2463, 0.7612], ["O", 0.3456, 0.1327, 0.9571], ["Sm", 0.214, 0.3104, 0.7956], ["O", 0.0137, 0.8193, 0.7699], ["O", 0.3169, 0.1572, 0.653], ["O", 0.8283, 0.1233, 0.6477], ["Sm", 0.672, 0.4079, 0.7408], ["Y", 0.6787, 0.987, 0.9357], ["Sm", 0.9583, 0.0138, 0.8659], ["O", 0.8344, 0.9881, 0.7614], ["Sm", 0.3832, 0.5535, 0.9346], ["O", 0.5843, 0.6618, 0.9058], ["Y", 0.1935, 0.5873, 0.8064], ["Sm", 0.0392, 0.4205, 0.8694], ["O", 0.7105, 0.9043, 0.8561], ["Sm", 0.3102, 0.355, 0.8664], ["Sm", 0.5091, 0.8861, 0.675]]}, "structure_after_r2scan": {"lattice_angstrom": [[9.567, 5.524, 0.0], [-9.567, 5.524, 0.0], [0.0, 0.0, 45.985]], "sites_fractional": [["Ga", 0.9923, 0.4983, 0.6112], ["Ga", 0.1635, 0.8319, 0.6017], ["Ga", 0.0002, 0.0055, 0.609], ["Ga", 0.1617, 0.3422, 0.6118], ["Ga", 0.3319, 0.6733, 0.6115], ["Ga", 0.3264, 0.1697, 0.6108], ["Ga", 0.4938, 0.4968, 0.61], ["Ga", 0.6581, 0.8332, 0.6102], ["Ga", 0.4965, 0.004, 0.6086], ["Ga", 0.6674, 0.3368, 0.6112], ["Ga", 0.8246, 0.6719, 0.6105], ["Ga", 0.8297, 0.1628, 0.6074], ["N", 0.1606, 0.663, 0.5958], ["N", 0.3271, 0.0031, 0.5952], ["N", 0.1647, 0.1758, 0.5962], ["N", 0.3309, 0.5061, 0.5966], ["N", 0.4956, 0.8373, 0.5954], ["N", 0.4979, 0.331, 0.5964], ["N", 0.6584, 0.6669, 0.5958], ["N", 0.8287, 0.9939, 0.595], ["N", 0.6647, 0.1699, 0.5954], ["N", 0.8301, 0.506, 0.5968], ["N", 0.9966, 0.8343, 0.5956], ["N", 0.9944, 0.3355, 0.5957], ["Ga", 0.1661, 0.6636, 0.5531], ["Ga", 0.3345, 0.0027, 0.5528], ["Ga", 0.1671, 0.169, 0.5541], ["Ga", 0.3331, 0.5006, 0.5545], ["Ga", 0.4996, 0.8333, 0.5537], ["Ga", 0.5003, 0.3332, 0.5542], ["Ga", 0.665, 0.6665, 0.5539], ["Ga", 0.8322, 0.9985, 0.5533], ["Ga", 0.6667, 0.1679, 0.5536], ["Ga", 0.8329, 0.5006, 0.5544], ["Ga", 0.9972, 0.8331, 0.5529], ["Ga", 0.0002, 0.3338, 0.5539], ["N", 0.0, 0.5, 0.5397], ["N", 0.1667, 0.8333, 0.5397], ["N", 0.0, 0.0, 0.5397], ["N", 0.1667, 0.3333, 0.5397], ["N", 0.3333, 0.6667, 0.5397], ["N", 0.3333, 0.1667, 0.5397], ["N", 0.5, 0.5, 0.5397], ["N", 0.6667, 0.8333, 0.5397], ["N", 0.5, 0.0, 0.5397], ["N", 0.6667, 0.3333, 0.5397], ["N", 0.8333, 0.6667, 0.5397], ["N", 0.8333, 0.1667, 0.5397], ["Ga", 0.0, 0.5, 0.4972], ["Ga", 0.1667, 0.8333, 0.4972], ["Ga", 0.0, 0.0, 0.4972], ["Ga", 0.1667, 0.3333, 0.4972], ["Ga", 0.3333, 0.6667, 0.4972], ["Ga", 0.3333, 0.1667, 0.4972], ["Ga", 0.5, 0.5, 0.4972], ["Ga", 0.6667, 0.8333, 0.4972], ["Ga", 0.5, 0.0, 0.4972], ["Ga", 0.6667, 0.3333, 0.4972], ["Ga", 0.8333, 0.6667, 0.4972], ["Ga", 0.8333, 0.1667, 0.4972], ["N", 0.1667, 0.6667, 0.4833], ["N", 0.3333, 1.0, 0.4833], ["N", 0.1667, 0.1667, 0.4833], ["N", 0.3333, 0.5, 0.4833], ["N", 0.5, 0.8333, 0.4833], ["N", 0.5, 0.3333, 0.4833], ["N", 0.6667, 0.6667, 0.4833], ["N", 0.8333, 1.0, 0.4833], ["N", 0.6667, 0.1667, 0.4833], ["N", 0.8333, 0.5, 0.4833], ["N", 0.0, 0.8333, 0.4833], ["N", 1.0, 0.3333, 0.4833], ["Ga", 0.1667, 0.6667, 0.4407], ["Ga", 0.3333, 1.0, 0.4407], ["Ga", 0.1667, 0.1667, 0.4407], ["Ga", 0.3333, 0.5, 0.4407], ["Ga", 0.5, 0.8333, 0.4407], ["Ga", 0.5, 0.3333, 0.4407], ["Ga", 0.6667, 0.6667, 0.4407], ["Ga", 0.8333, 1.0, 0.4407], ["Ga", 0.6667, 0.1667, 0.4407], ["Ga", 0.8333, 0.5, 0.4407], ["Ga", 0.0, 0.8333, 0.4407], ["Ga", 1.0, 0.3333, 0.4407], ["N", 0.0, 0.5, 0.4268], ["N", 0.1667, 0.8333, 0.4268], ["N", 0.0, 0.0, 0.4268], ["N", 0.1667, 0.3333, 0.4268], ["N", 0.3333, 0.6667, 0.4268], ["N", 0.3333, 0.1667, 0.4268], ["N", 0.5, 0.5, 0.4268], ["N", 0.6667, 0.8333, 0.4268], ["N", 0.5, 0.0, 0.4268], ["N", 0.6667, 0.3333, 0.4268], ["N", 0.8333, 0.6667, 0.4268], ["N", 0.8333, 0.1667, 0.4268], ["Ga", 0.0, 0.5, 0.3842], ["Ga", 0.1667, 0.8333, 0.3842], ["Ga", 0.0, 0.0, 0.3842], ["Ga", 0.1667, 0.3333, 0.3842], ["Ga", 0.3333, 0.6667, 0.3842], ["Ga", 0.3333, 0.1667, 0.3842], ["Ga", 0.5, 0.5, 0.3842], ["Ga", 0.6667, 0.8333, 0.3842], ["Ga", 0.5, 0.0, 0.3842], ["Ga", 0.6667, 0.3333, 0.3842], ["Ga", 0.8333, 0.6667, 0.3842], ["Ga", 0.8333, 0.1667, 0.3842], ["N", 0.1667, 0.6667, 0.3703], ["N", 0.3333, 1.0, 0.3703], ["N", 0.1667, 0.1667, 0.3703], ["N", 0.3333, 0.5, 0.3703], ["N", 0.5, 0.8333, 0.3703], ["N", 0.5, 0.3333, 0.3703], ["N", 0.6667, 0.6667, 0.3703], ["N", 0.8333, 1.0, 0.3703], ["N", 0.6667, 0.1667, 0.3703], ["N", 0.8333, 0.5, 0.3703], ["N", 0.0, 0.8333, 0.3703], ["N", 1.0, 0.3333, 0.3703], ["H", 0.3333, 1.0, 0.3481], ["H", 0.1667, 0.1667, 0.3481], ["H", 0.3333, 0.5, 0.3481], ["H", 0.5, 0.8333, 0.3481], ["H", 0.6667, 0.6667, 0.3481], ["H", 0.6667, 0.1667, 0.3481], ["H", 0.8333, 0.5, 0.3481], ["H", 0.0, 0.8333, 0.3481], ["H", 1.0, 0.3333, 0.3481], ["Ga", 0.0022, 0.4974, 0.0082], ["Ga", 0.1647, 0.8307, 0.0001], ["Ga", 0.0016, 0.9999, 0.0075], ["Ga", 0.1762, 0.336, 0.9981], ["Ga", 0.3379, 0.6752, 0.9992], ["Ga", 0.3399, 0.1593, 0.9962], ["Ga", 0.5047, 0.4982, 0.9989], ["Ga", 0.6669, 0.8278, 0.0021], ["Ga", 0.5085, 0.0012, 0.0013], ["Ga", 0.6762, 0.3323, 0.9995], ["Ga", 0.8354, 0.6645, 0.0004], ["Ga", 0.8338, 0.1645, 0.999], ["N", 0.1684, 0.6661, 0.0149], ["N", 0.3352, 0.9953, 0.0137], ["N", 0.174, 0.1668, 0.0124], ["N", 0.3382, 0.5046, 0.0128], ["N", 0.5032, 0.8328, 0.0155], ["N", 0.5027, 0.3288, 0.0127], ["N", 0.6689, 0.6613, 0.0149], ["N", 0.8347, 0.9992, 0.0152], ["N", 0.674, 0.168, 0.0151], ["N", 0.8374, 0.5001, 0.0156], ["N", 0.0012, 0.8331, 0.0152], ["N", 0.0053, 0.3302, 0.0133], ["Ga", 0.1692, 0.6685, 0.0573], ["Ga", 0.334, 0.0003, 0.0558], ["Ga", 0.1705, 0.1688, 0.0562], ["Ga", 0.335, 0.5016, 0.0554], ["Ga", 0.5001, 0.8334, 0.0569], ["Ga", 0.5002, 0.3325, 0.0552], ["Ga", 0.6661, 0.6652, 0.0566], ["Ga", 0.8315, 0.9997, 0.0574], ["Ga", 0.6674, 0.1672, 0.0566], ["Ga", 0.8315, 0.4997, 0.0576], ["Ga", 0.9999, 0.8316, 0.0574], ["Ga", 0.0005, 0.3305, 0.0567], ["N", 0.0, 0.5, 0.0704], ["N", 0.1667, 0.8333, 0.0704], ["N", 0.0, 0.0, 0.0704], ["N", 0.1667, 0.3333, 0.0704], ["N", 0.3333, 0.6667, 0.0704], ["N", 0.3333, 0.1667, 0.0704], ["N", 0.5, 0.5, 0.0704], ["N", 0.6667, 0.8333, 0.0704], ["N", 0.5, 0.0, 0.0704], ["N", 0.6667, 0.3333, 0.0704], ["N", 0.8333, 0.6667, 0.0704], ["N", 0.8333, 0.1667, 0.0704], ["Ga", 0.0, 0.5, 0.113], ["Ga", 0.1667, 0.8333, 0.113], ["Ga", 0.0, 0.0, 0.113], ["Ga", 0.1667, 0.3333, 0.113], ["Ga", 0.3333, 0.6667, 0.113], ["Ga", 0.3333, 0.1667, 0.113], ["Ga", 0.5, 0.5, 0.113], ["Ga", 0.6667, 0.8333, 0.113], ["Ga", 0.5, 0.0, 0.113], ["Ga", 0.6667, 0.3333, 0.113], ["Ga", 0.8333, 0.6667, 0.113], ["Ga", 0.8333, 0.1667, 0.113], ["N", 0.1667, 0.6667, 0.1269], ["N", 0.3333, 1.0, 0.1269], ["N", 0.1667, 0.1667, 0.1269], ["N", 0.3333, 0.5, 0.1269], ["N", 0.5, 0.8333, 0.1269], ["N", 0.5, 0.3333, 0.1269], ["N", 0.6667, 0.6667, 0.1269], ["N", 0.8333, 1.0, 0.1269], ["N", 0.6667, 0.1667, 0.1269], ["N", 0.8333, 0.5, 0.1269], ["N", 0.0, 0.8333, 0.1269], ["N", 1.0, 0.3333, 0.1269], ["Ga", 0.1667, 0.6667, 0.1694], ["Ga", 0.3333, 1.0, 0.1694], ["Ga", 0.1667, 0.1667, 0.1694], ["Ga", 0.3333, 0.5, 0.1694], ["Ga", 0.5, 0.8333, 0.1694], ["Ga", 0.5, 0.3333, 0.1694], ["Ga", 0.6667, 0.6667, 0.1694], ["Ga", 0.8333, 1.0, 0.1694], ["Ga", 0.6667, 0.1667, 0.1694], ["Ga", 0.8333, 0.5, 0.1694], ["Ga", 0.0, 0.8333, 0.1694], ["Ga", 1.0, 0.3333, 0.1694], ["N", 0.0, 0.5, 0.1834], ["N", 0.1667, 0.8333, 0.1834], ["N", 0.0, 0.0, 0.1834], ["N", 0.1667, 0.3333, 0.1834], ["N", 0.3333, 0.6667, 0.1834], ["N", 0.3333, 0.1667, 0.1834], ["N", 0.5, 0.5, 0.1834], ["N", 0.6667, 0.8333, 0.1834], ["N", 0.5, 0.0, 0.1834], ["N", 0.6667, 0.3333, 0.1834], ["N", 0.8333, 0.6667, 0.1834], ["N", 0.8333, 0.1667, 0.1834], ["Ga", 0.0, 0.5, 0.2259], ["Ga", 0.1667, 0.8333, 0.2259], ["Ga", 0.0, 0.0, 0.2259], ["Ga", 0.1667, 0.3333, 0.2259], ["Ga", 0.3333, 0.6667, 0.2259], ["Ga", 0.3333, 0.1667, 0.2259], ["Ga", 0.5, 0.5, 0.2259], ["Ga", 0.6667, 0.8333, 0.2259], ["Ga", 0.5, 0.0, 0.2259], ["Ga", 0.6667, 0.3333, 0.2259], ["Ga", 0.8333, 0.6667, 0.2259], ["Ga", 0.8333, 0.1667, 0.2259], ["N", 0.1667, 0.6667, 0.2398], ["N", 0.3333, 1.0, 0.2398], ["N", 0.1667, 0.1667, 0.2398], ["N", 0.3333, 0.5, 0.2398], ["N", 0.5, 0.8333, 0.2398], ["N", 0.5, 0.3333, 0.2398], ["N", 0.6667, 0.6667, 0.2398], ["N", 0.8333, 1.0, 0.2398], ["N", 0.6667, 0.1667, 0.2398], ["N", 0.8333, 0.5, 0.2398], ["N", 0.0, 0.8333, 0.2398], ["N", 1.0, 0.3333, 0.2398], ["H", 0.3333, 1.0, 0.262], ["H", 0.1667, 0.1667, 0.262], ["H", 0.3333, 0.5, 0.262], ["H", 0.5, 0.8333, 0.262], ["H", 0.6667, 0.6667, 0.262], ["H", 0.6667, 0.1667, 0.262], ["H", 0.8333, 0.5, 0.262], ["H", 0.0, 0.8333, 0.262], ["H", 1.0, 0.3333, 0.262], ["Sm", 0.15, 0.9671, 0.6795], ["O", 0.872, 0.9721, 0.9167], ["O", 0.5355, 0.0034, 0.9626], ["O", 0.5035, 0.3592, 0.7725], ["O", 0.3016, 0.5083, 0.8863], ["O", 0.3705, 0.7388, 0.8362], ["O", 0.8788, 0.4417, 0.7105], ["Y", 0.1705, 0.991, 0.8045], ["Y", 0.6115, 0.6456, 0.6777], ["Sm", 0.3016, 0.3509, 0.6806], ["Sm", 0.7214, 0.5226, 0.863], ["O", 0.1211, 0.9276, 0.8525], ["Y", 0.8268, 0.276, 0.6763], ["O", 0.5313, 0.3473, 0.8922], ["O", 0.633, 0.8281, 0.6504], ["O", 0.5933, 0.7564, 0.782], ["O", 0.8109, 0.6951, 0.6497], ["Y", 0.8182, 0.793, 0.742], ["O", 0.1874, 0.137, 0.7686], ["Sm", 0.0015, 0.6192, 0.9318], ["Y", 0.9282, 0.6558, 0.8024], ["O", 0.7098, 0.3491, 0.961], ["O", 0.1023, 0.7416, 0.6938], ["O", 0.4435, 0.867, 0.7486], ["Sm", 0.6881, 0.055, 0.7409], ["O", 0.6898, 0.3397, 0.6514], ["O", 0.0237, 0.4241, 0.9223], ["Sm", 0.209, 0.8228, 0.7414], ["O", 0.9815, 0.4974, 0.6514], ["O", 0.8475, 0.1436, 0.9605], ["O", 0.33, 0.7028, 0.9599], ["O", 0.4433, 0.0292, 0.8397], ["O", 0.4878, 0.4761, 0.6492], ["O", 0.0862, 0.3823, 0.8278], ["O", 0.055, 0.6068, 0.8462], ["O", 0.2158, 0.1563, 0.7068], ["O", 0.6834, 0.0645, 0.8107], ["Y", 0.7695, 0.744, 0.9304], ["Y", 0.0086, 0.4146, 0.7428], ["Sm", 0.7906, 0.9242, 0.8072], ["O", 0.9957, 0.2615, 0.7732], ["O", 0.8529, 0.6619, 0.962], ["Y", 0.5012, 0.1938, 0.6748], ["O", 0.0126, 0.0631, 0.8213], ["Sm", 0.5122, 0.7095, 0.8674], ["O", 0.9875, 0.5104, 0.7838], ["O", 0.5092, 0.3417, 0.7083], ["O", 0.3408, 0.997, 0.7082], ["O", 0.7895, 0.7111, 0.8295], ["Sm", 0.5637, 0.5572, 0.7995], ["Sm", 0.838, 0.978, 0.6752], ["O", 0.1436, 0.3705, 0.7137], ["Y", 0.5375, 0.3286, 0.9388], ["Sm", 0.3401, 0.9132, 0.936], ["O", 0.328, 0.5176, 0.7855], ["Sm", 0.4223, 0.6568, 0.7429], ["O", 0.5232, 0.9426, 0.9003], ["O", 0.4776, 0.0164, 0.6472], ["O", 0.1608, 0.3783, 0.6504], ["O", 0.6704, 0.8155, 0.9634], ["Sm", 0.3683, 0.1752, 0.7408], ["O", 0.3318, 0.2345, 0.8265], ["O", 0.3783, 0.0474, 0.7795], ["Sm", 0.4517, 0.9021, 0.7988], ["O", 0.7555, 0.6074, 0.7713], ["Y", 0.0189, 0.2234, 0.9297], ["O", 0.1918, 0.7529, 0.9036], ["Y", 0.8597, 0.2991, 0.8078], ["O", 0.7374, 0.4098, 0.8231], ["O", 0.2014, 0.6227, 0.7356], ["O", 0.3195, 0.7132, 0.6496], ["Y", 0.6429, 0.0637, 0.8604], ["O", 0.013, 0.9999, 0.6478], ["Sm", 0.5217, 0.2295, 0.8088], ["O", 0.8718, 0.1532, 0.7086], ["O", 0.6248, 0.116, 0.6977], ["O", 0.8324, 0.2585, 0.8618], ["O", 0.1927, 0.3382, 0.9586], ["O", 0.5027, 0.4863, 0.9591], ["Y", 0.8925, 0.6032, 0.6793], ["O", 0.8514, 0.6387, 0.9017], ["Sm", 0.1731, 0.5584, 0.682], ["Y", 0.2331, 0.8196, 0.8585], ["O", 0.2006, 0.7955, 0.8017], ["O", 0.1426, 0.8106, 0.9613], ["O", 0.9636, 0.9258, 0.7081], ["O", 0.4019, 0.5936, 0.6954], ["O", 0.7462, 0.6188, 0.7098], ["Sm", 0.0393, 0.1386, 0.7345], ["O", 0.1084, 0.21, 0.8871], ["O", 0.6493, 0.8333, 0.711], ["O", 0.5199, 0.5247, 0.8485], ["O", 0.7232, 0.2591, 0.7652], ["O", 0.36, 0.1394, 0.9568], ["Sm", 0.1809, 0.2861, 0.7998], ["O", 0.0181, 0.8352, 0.7706], ["O", 0.3147, 0.1638, 0.6507], ["O", 0.8296, 0.1365, 0.646], ["Sm", 0.6946, 0.4293, 0.7406], ["Y", 0.6753, 0.9708, 0.9351], ["Sm", 0.9703, 0.9921, 0.8687], ["O", 0.8351, 0.9836, 0.7597], ["Sm", 0.3588, 0.5506, 0.9345], ["O", 0.5703, 0.6819, 0.9115], ["Y", 0.1891, 0.5877, 0.8079], ["Sm", 0.0569, 0.4336, 0.8731], ["O", 0.7237, 0.916, 0.8567], ["Sm", 0.3403, 0.3286, 0.8703], ["Sm", 0.4825, 0.8777, 0.6803]]}, "definitions": "The barrier for holes is the channel's valence edge less the insulator's, and that for electrons is the insulator's conduction edge less the channel's. By our own rule, the glass's valence edge passes over one filled level for every 20 anions, which in oxides usually puts it 0.2 to 0.7 eV under the highest, and with nitrogen can put it further. Its conduction edge passes over up to as many empty levels that are spread over fewer than ten atoms.", "notes_on_the_results": {"known_limit": "Against 12 measured cases on GaN and SiC, ten of this method's conduction edges were within about 0.8 eV, as often high as low. MgO's was about 3 eV too low, and that of an oxide of Al and Ti 1.5 eV too high. So a change in the barrier for electrons between insulators was no better than predicting none. Where our DFT code holds a lanthanide's 4f shell in the core, it uses pslibrary's PAW files with an added f projector. That projector was set by agreement with VASP, so a repeat in VASP isn't wholly independent. "}, "run_times": ["r²SCAN and HSE06 on the channel's crystal in our DFT code (4 atoms): 11 s on 16 vCPUs (Intel Xeon).", "melt, quench and vibrations of the glass with PET-MAD, 6 runs (100 atoms): 1,349 to 2,291 s each on 4 vCPUs (AMD EPYC).", "r²SCAN relaxation of the glass in our DFT code, 6 runs (100 atoms): 119 to 836 s each on 16 vCPUs (AMD EPYC, Intel Xeon).", "levels of the glass in our DFT code, once with HSE06 and twice with dielectric-dependent PBE0, 6 runs (100 atoms): 245 to 994 s each on 16 vCPUs (AMD EPYC, Intel Xeon).", "melt and quench of the insulator on the channel with PET-MAD, 10 runs (277 atoms): 1,003 to 1,555 s each on 16 vCPUs (AMD EPYC).", "r²SCAN relaxation of the stack in our DFT code, 10 runs (367 atoms): 505 to 1,179 s each on 16 vCPUs (AMD EPYC, Intel Xeon)."]}